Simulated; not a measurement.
{"formula": "Zr3TiPd2", "space_group": "Cmmm", "property": "magnetic ground state among collinear orders", "method": {"name": "r²SCAN", "program": "dft", "known_error": "On metals with no moment on V to Ni or in an f shell in our tests, it told rightly whether a magnet has a net moment or is an antiferromagnet in 4 of 7, gave moments to 7 of 18 that have no magnetic order, and made weak magnets' moments several times too large. Its competing phases and elements may have used any of our builds. Put on one zero, their energies agreed within 0.13 meV per atom in nine of ten, but about one magnetic run in fifty ended in another state."}, "notes": ["The moments are spins alone, and a site's is that within a sphere whose radius is about 0.4 of its atom's shortest bond."], "caution": "Some of these results are doubtful; see the notes after them.", "values": {"magnetic_order": "antiferromagnetic", "kind_of_order_is_decided_in_this_method": true, "net_moment_μB_per_formula_unit": 0.0, "site_moments_μB": {"Ti": [1.29, -1.29], "Pd": [0.06, -0.06]}, "list_of_orders": [{"order": "the ground state's order (spins opposed in all of the Ti–Ti pairs at 3.26 Å, none at 4.73 Å and none at 7.85 Å)", "energy_meV_per_magnetic_atom": -144}, {"order": "spins opposed in all of the Ti–Ti pairs at 3.26 Å, none at 4.73 Å and all at 7.85 Å", "energy_meV_per_magnetic_atom": -137}, {"order": "spins opposed in half of the Ti–Ti pairs at 3.26 Å, none at 4.73 Å and all at 7.85 Å", "energy_meV_per_magnetic_atom": -48}, {"order": "spins opposed in none of the Ti–Ti pairs at 3.26 Å, all at 4.73 Å and half at 7.85 Å (0.9 μB on Ti)", "energy_meV_per_magnetic_atom": -42}, {"order": "parallel spins (1.0 μB on Ti)", "energy_meV_per_magnetic_atom": 0}]}, "structure": {"cell": {"a": 4.726, "b": 14.977, "c": 3.257}, "sites": [["Zr", "2a", 0, 0, 0], ["Zr", "4i", 0, 0.328, 0], ["Ti", "2c", 0.5, 0, 0.5], ["Pd", "4j", 0, 0.1506, 0.5]], "relaxed_in": "r²SCAN", "starting_structure": "a calculated one from the Alexandria database"}, "ground_state": {"method": "r²SCAN", "program": "dft", "energy_above_hull_meV_per_atom": 87}, "notes_on_the_results": {"notes": ["By their coarse meshes of k-points, the list's energies can be several meV off.", "Another structure of this formula, one from OQMD in space group P4mm, lies 68 meV per atom below the crystal.", "Spins are opposed in all of the Ti–Ti pairs at 3.26 Å. The spins form alternating (001) layers, 3.3 Å apart. Only some starts reach its moments, and DFT often gives such a metal moments that the real one lacks, so this one's may not be real.", "This is the lowest state found from 18 collinear starts. The list's distances and energies, per Ti, are from rougher runs with fewer k-points, on one structure close to the final one. With the two compared states relaxed and with the full k-points, this state lies 135 meV per Ti below the state without moments. The list leaves out further states, from −36 up."]}}